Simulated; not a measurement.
{"formula": "LuAgPb", "space_group": "P-62m", "property": "surface energy and work function", "of": {"face": "(1 0 -1 0)", "terminations": ["Pb, with Lu at 0.62 Å beneath it as cut", "Ag, with LuAgPb at 1.58 Å beneath it as cut"]}, "method": {"name": "r²SCAN on a slab", "program": "dft", "known_error": "In our r²SCAN tests, work functions were 0.2 eV too low on average and up to 0.7 (37 faces of 16 crystals), and five elements' mean surface energies within 21% of measurement; compounds' are untested."}, "notes": ["The surface stress is rough: in our test on one face of a metal, it went from 0.8 to 1.9 N/m with the mesh and the thickness.", "The cut breaks 18.1 Lu–Ag (3.28 to 3.56 Å), 9.1 Ag–Pb (2.84 Å), 9.1 Lu–Pb (3.14 to 3.18 Å) and 6.0 Lu–Lu (3.81 Å) bonds per nm², for the two new faces together.", "The slab's two sides differ, so its energy and stress are their means, and any pair of numbers is in the order of the terminations.", "The slab is bare and stoichiometric. A learned potential (PET-OMat) chose its cut and starting positions, from which r²SCAN relaxed it, with its middle held. A reconstruction may have been missed, and no other thickness was tried.", "The values leave out spin–orbit coupling.", "The remaining notes are on the crystal's structure and ground state.", "A real form can lie above another if it is made at high pressure or temperature. DFT can also misrank two forms, as r²SCAN puts rutile above anatase, and hcp Co above bcc."], "caution": "Some of these results are doubtful; see the notes after them.", "structure": {"cell": {"a": 7.399, "c": 4.48}, "sites": [["Lu", "3f", 0.43, 0, 0], ["Ag", "3g", 0.7536, 0, 0.5], ["Pb", "1a", 0, 0, 0], ["Pb", "2d", "1/3", "2/3", 0.5]], "relaxed_in": "r²SCAN", "starting_structure": "a calculated one from the Materials Project", "slab": {"atoms": 18, "thickness_A": 12.8, "surface_cell": {"a": 4.48, "b": 7.4, "gamma": 90.0}}}, "values": {"mean_surface_energy_J_per_m2": 1.05, "work_function_eV": [4.27, 4.33], "mean_tensile_surface_stress_averaged_over_directions_N_per_m": 0.9, "outer_atoms_move_out_from_slab_middle_A": [{"Pb": 0.09}, {"Ag": -0.38}]}, "ground_state": {"method": "r²SCAN", "program": "dft", "energy_above_hull_meV_per_atom": 20, "magnetic_order": "none"}, "notes_on_the_results": {"notes": ["Relaxing moves Ag atoms by up to 1.1 Å, so the values are of a face that has rearranged, and may no longer end as it was cut.", "Another cut of this face gives 1.05 J/m², as the mean of its two sides.", "Another cut of this face gives 1.03 J/m².", "The remaining notes are on the crystal's structure and ground state.", "The crystal lies 20 meV per atom above another structure of this formula, one built by analogy with a form of HoAgPb, in space group P6_3mc."]}, "run_times": {"this_property": ["The learned potential PET-OMat, first guess at the structure, which DFT may not use (9 atoms): 7 s on 4 vCPUs (AMD EPYC).", "The learned potential PET-OMat, screening and relaxations of candidate slabs, 4 runs (at most 112 atoms): from 21 s (1 face) to 7.2 min (11 faces) on 16 vCPUs, summing to 12 min.", "r²SCAN relaxation in a fixed cell, 6 runs (cell with vacuum): from 49 s (18 atoms, 45 k-points, 5 steps) to 19 min (72 atoms, 15 k-points, 8 steps) on 16 vCPUs (Intel Xeon), summing to 29 min.", "r²SCAN single point, 8 runs: from 43 s (27 atoms, 64 k-points, cell with vacuum) to 14 min (72 atoms, 28 k-points, cell with vacuum) on 16 vCPUs (Intel Xeon), summing to 30 min.", "r²SCAN single point, 3 runs (9 atoms): from 53 s (960 k-points) to 4.2 min (1,127 k-points) on 4 vCPUs (Intel Xeon), summing to 9.1 min.", "Together these used 19 vCPU-hours.", "These runs were for 6 cuts of its faces together."]}}